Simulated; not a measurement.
{"formula": "Fe2RuSi", "space_group": "F-43m", "property": "relaxed structure and formation energy", "method": {"name": "r²SCAN", "program": "dft", "known_error": "On magnetic metals in our tests, it missed measured formation enthalpies by 0.08 eV per atom and volumes by 2% on average. Its competing phases and elements may have used any of our builds. Put on one zero, their energies agreed within 0.13 meV per atom in nine of ten, but about one magnetic run in fifty ended in another state."}, "notes": ["A learned potential took the relaxation's first steps, and DFT finished it. No distortion of lower symmetry was looked for, except any that an order of spins or orbitals brings, so the crystal may be unstable against one.", "The hull is built from a list of measured and predicted phases of these elements, in the same method. Most of those were relaxed by a learned potential and then loosely by DFT, which in a few left the potential's cell as it was.", "In our tests the cohesive energies of 22 transition metals missed by 0.4 eV per atom on average, and a compound carries its elements' errors in proportion.", "The states at the Fermi level are averaged over about 0.1 eV.", "A label such as Fe1 counts that element's sites, in the structure's order.", "The formation energy is relative to ferromagnetic bcc Fe, hcp Ru and diamond Si.", "Our list of phases has no other structure of this formula, so none was compared.", "r²SCAN puts the magnetic metals Cr, Fe and Co too low in energy beside many of their compounds, so one that has been made can seem unstable, most of all where that element is among its competing phases. In our tests, the formation energies of CoSb, Co₂P, Zr₂Co, HfCo₂, FeGe, FeSi and Cr₃Si lay about 0.1 to 0.2 eV per atom above measured ones, but those of Pt's alloys with Cr or Fe (CrPt₃, FePt, FePt₃ and Fe₃Pt) lay about as far below.", "r²SCAN can give a metal moments that are too large, or that the real one lacks, and can choose the wrong order."], "values": {"formation_energy_eV_per_atom": -0.316, "energy_above_hull_meV_per_atom": 33, "cohesive_energy_eV_per_atom": 5.39, "band_gap_eV": 0.0, "states_at_fermi_level_per_eV_per_atom": 0.47, "unenhanced_sommerfeld_coefficient_mJ_per_K2_per_mol_of_atoms": 1.1, "density_g_per_cm3": 8.36, "volume_Å3_per_atom": 11.96, "magnetic_order": "ferromagnetic", "kind_of_order_is_decided_in_this_method": true, "net_moment_μB_per_formula_unit": 5.21, "dimensions_of_bonding": 3, "is_polar": false, "nearest_neighbours_Å": {"Fe–Fe": 2.5, "Fe–Ru": 2.5, "Fe–Si": 2.5}, "neighbours": {"Fe1": "4 Fe at 2.50 Å, 4 Si at 2.50 Å and 6 Ru at 2.88 Å", "Fe2": "4 Ru at 2.50 Å, 4 Fe at 2.50 Å and 6 Si at 2.88 Å", "Ru": "10 Fe (4 at 2.50 and 6 at 2.88 Å) and 4 Si at 2.50 Å", "Si": "10 Fe (4 at 2.50 and 6 at 2.88 Å) and 4 Ru at 2.50 Å"}, "lowest_mixture_of_other_formulas": [{"formula": "FeRu4Si3", "space_group": "Im-3m", "share_of_atoms": 0.5, "formation_energy_eV_per_atom": -0.571, "structure_is_from": "our own calculations"}, {"formula": "Fe13Si2", "space_group": "C2/m", "share_of_atoms": 0.312, "formation_energy_eV_per_atom": -0.133, "structure_is_by_analogy": true}, {"formula": "Fe8Si", "space_group": "C2/m", "share_of_atoms": 0.188, "formation_energy_eV_per_atom": -0.115, "structure_is_from": "our own calculations"}], "energy_above_that_mixture_meV_per_atom": 33}, "measured": ["Measured on Fe2RuSi (Fm-3m): saturation moment per atom 1.218 μB (saturation magnetization at 5 K)."], "structure": {"cell": {"a": 5.763}, "sites": [["Fe", "4a", 0, 0, 0], ["Fe", "4c", 0.25, 0.25, 0.25], ["Ru", "4b", 0.5, 0.5, 0.5], ["Si", "4d", 0.75, 0.75, 0.75]], "relaxed_in": "r²SCAN", "before_relaxation": {"source": "a calculated one from the Open Quantum Materials Database", "space_group": "F-43m", "cell": {"a": 5.77}, "sites": [["Fe", "4a", 0, 0, 0], ["Fe", "4c", 0.25, 0.25, 0.25], ["Ru", "4b", 0.5, 0.5, 0.5], ["Si", "4d", 0.75, 0.75, 0.75]]}}, "notes_on_the_results": {"notes": ["The relaxed crystal is itself among the listed phases, one built by analogy."]}, "run_times": {"relaxation_and_ground_state": ["The learned potential PET-OMat, first guess at the structure, which DFT may not use (4 atoms): 9 s on 4 vCPUs (AMD EPYC).", "r²SCAN single point, 17 runs: from 4 s (4 atoms, 6×6×6 k-mesh, spin-polarised) to 2.0 min (16 atoms, 256 k-points, spin-polarised, light settings) on 4 vCPUs (Intel Xeon), summing to 6.5 min.", "r²SCAN single point (16 atoms, 256 k-points, spin-polarised, light settings): 11 s on 16 vCPUs (Intel Xeon).", "r²SCAN relaxation (4 atoms, 9×9×9 k-mesh, spin-polarised, 5 steps): 8 s on 4 vCPUs (Intel Xeon).", "r²SCAN relaxation, 3 runs (spin-polarised): from 8 s (4 atoms, 16×16×16 k-mesh, 5 steps) to 30 s (8 atoms, 500 k-points, 6 steps) on 16 vCPUs (Intel Xeon), summing to 51 s.", "r²SCAN single point with band energies (4 atoms, 16×16×16 k-mesh, bands at 145 k-points, spin-polarised): 24 s on 4 vCPUs (Intel Xeon).", "Together these used 45 vCPU-minutes."]}}